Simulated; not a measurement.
{"formula": "La5HgTe4", "space_group": "I4/m", "property": "relaxed structure and formation energy", "method": {"name": "r²SCAN+rVV10", "program": "our DFT code"}, "notes": ["A learned potential took the relaxation's first steps, and DFT finished it. No distortion of lower symmetry was looked for, except any that an order of spins or orbitals brings, so the crystal may be unstable against one.", "The values with spin–orbit coupling rest on a further run, with no atom moved. All the others leave it out. In our tests on six compounds, our DFT code and VASP differed by 0.01 eV per atom on average in the coupling's effect on the formation energy.", "The hull is built from a list of measured and predicted phases of these elements, in the same method. Most of those were relaxed by a learned potential and then loosely by DFT, which in a few left the potential's cell as it was.", "The states at the Fermi level are averaged over about 0.1 eV.", "A label such as La1 counts that element's sites, in the structure's order.", "Our list of phases has no other structure of this formula, so none was compared."], "values": {"formation_energy_eV_per_atom": -1.601, "energy_above_hull_meV_per_atom": 0, "cohesive_energy_eV_per_atom": 4.79, "band_gap_eV": 0.0, "states_at_fermi_level_per_eV_per_atom": 0.51, "unenhanced_sommerfeld_coefficient_mJ_per_K2_per_mol_of_atoms": 1.2, "density_g_per_cm3": 6.94, "volume_Å3_per_atom": 33.61, "magnetic_order": "none", "formation_energy_with_spin_orbit_eV_per_atom": -1.615, "band_gap_with_spin_orbit_eV": 0.0, "states_at_fermi_level_with_spin_orbit_per_eV_per_atom": 0.48, "dimensions_of_bonding": 3, "is_polar": false, "nearest_neighbours_Å": {"La–Hg": 3.17, "La–Te": 3.23}, "neighbours": {"La1": "2 Hg at 3.23 Å and 4 Te at 3.24 Å", "La2": "1 Hg at 3.17 Å and 5 Te (3 at 3.23, 1 at 3.24 and 1 at 3.25 Å)", "Hg": "6 La (4 at 3.17 and 2 at 3.23 Å) [octahedron]", "Te": "6 La (3 at 3.23, 2 at 3.24 and 1 at 3.25 Å)"}, "lowest_mixture_of_other_formulas": [{"formula": "LaTe", "space_group": "Fm-3m", "share_of_atoms": 0.8, "formation_energy_eV_per_atom": -1.842, "structure_is_from": "the Materials Project"}, {"formula": "LaHg", "space_group": "Pm-3m", "share_of_atoms": 0.2, "formation_energy_eV_per_atom": -0.595, "structure_is_from": "the Materials Project"}], "energy_above_that_mixture_meV_per_atom": -8}, "structure": {"cell": {"a": 10.202, "c": 6.459}, "sites": [["La", "2a", 0, 0, 0], ["La", "8h", 0.2055, 0.4006, 0], ["Hg", "2b", 0, 0, 0.5], ["Te", "8h", 0.0968, 0.6976, 0]], "relaxed_in": "r²SCAN+rVV10", "before_relaxation": {"source": "a calculated one from the Alexandria database", "space_group": "I4/m", "cell": {"a": 10.236, "c": 6.477}, "sites": [["La", "2a", 0, 0, 0], ["La", "8h", 0.2023, 0.3997, 0], ["Hg", "2b", 0, 0, 0.5], ["Te", "8h", 0.0979, 0.6985, 0]]}}, "notes_on_the_results": {"notes": ["Through its 4 Te, La1 shares edges with 4 La, and corners with 12 La (La–Te–La 89 to 178°). Through its 5 Te, La2 shares edges with 8 La, and corners with 9 La (La–Te–La 88 to 180°). That count leaves out Hg.", "The formation energy is relative to double hcp La, solid Hg and trigonal Te.", "The relaxed crystal is itself among the listed phases, one from Alexandria.", "No lower state came from starting with parallel spins."], "on_the_method": {"known_error": "On compounds with a large volume per atom in our tests, it missed measured formation enthalpies by 0.06 eV per atom and volumes by 1.7% on average. Its competing phases and elements may have used any of our builds. Put on one zero, their energies agreed within 0.13 meV per atom in nine of ten, but about one magnetic run in fifty ended in another state."}}, "run_times": {"relaxation_and_ground_state": ["The learned potential PET-MAD, first guess at the structure, which DFT may not use (10 atoms): 9 s on 4 vCPUs (Intel Xeon).", "Our DFT code, r²SCAN+rVV10 single point, 5 runs (10 atoms): from 17 s (96 k-points, light settings) to 52 s (256 k-points) on 4 vCPUs (Intel Xeon), summing to 2.8 min.", "Our DFT code, r²SCAN+rVV10 relaxation (10 atoms, 108 k-points, 5 steps): 80 s on 4 vCPUs (AMD EPYC 7R43).", "Our DFT code, r²SCAN+rVV10 single point with band energies (10 atoms, 160 k-points, bands at 107 k-points): 59 s on 4 vCPUs (Intel Xeon 6975P-C).", "Our DFT code, r²SCAN+rVV10 single point with density of states (10 atoms, 81 k-points, 648-point k-mesh for the density of states): 20 s on 4 vCPUs (AMD EPYC).", "Our DFT code, r²SCAN+rVV10+SOC single point with density of states (10 atoms, 81 k-points, 648-point k-mesh for the density of states): 44 s on 16 vCPUs (AMD EPYC).", "Together these used 34 vCPU-minutes."]}}